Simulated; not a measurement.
{"material": "amorphous Zr₀.₈Dy₀.₂O₁.₉ on GaN", "family": "amorphous insulators on GaN and silicon carbide", "design": {"channel": "GaN", "host": "Zr", "guest": "Dy", "share": 0.2, "nitrogen": 0}, "what": "one cell of amorphous Zr₀.₈Dy₀.₂O₁.₉", "formula": "Dy6Zr24O57", "method": "Quenched from the melt with the learned potential PET-MAD, which also gave the vibrations, and relaxed with its cell in r²SCAN (our DFT code). The gap with vibrations is from one snapshot, so its difference from the gap at rest is noisy. A gap is at Γ. It passes over one filled level for every 20 anions, and up to as many empty ones that are spread over fewer than ten atoms. The optical permittivity is from r²SCAN in VASP.", "check_against_measurements": {"summary": "Barriers for holes were compared with 18 photoemission values from three groups, mostly of simple oxides on GaN. A change of insulator within one group's values was 0.63 eV off, against 1.03 eV for predicting no change, but among the metal oxides alone it was hardly better than predicting no change. Barriers for electrons failed the same check (1.6 eV off, no better than no change), and oxynitrides, the interface's own dipole and the other properties are unchecked.", "properties": {"barrier for holes": {"bar": "missed, with an error in a change of 0.63 eV, where 0.5 was allowed and predicting no change gives 1.03", "least_change_taken_as_resolved": "0.65 eV"}}, "failed": {"barrier for electrons": "an error in a change of 1.63 eV, against a bar of 0.50 and 1.60 for predicting no change"}}, "known_limit": "Against 12 measured cases on GaN and SiC, ten of this method's conduction edges were within about 0.8 eV, as often high as low. MgO's was about 3 eV too low, and that of an oxide of Al and Ti 1.5 eV too high. So a change in the barrier for electrons between insulators was no better than predicting none. Where our DFT code holds a lanthanide's 4f shell in the core, it uses pslibrary's PAW files with an added f projector. That projector was set by agreement with VASP, so a repeat in VASP isn't wholly independent.", "caveats": ["The learned potential treated Dy as Y. DFT has Dy with its 4f shell in the core, so the edges leave out any 4f levels.", "By our own rule, a cell is partly crystallised if its cations' strongest Bragg peak is over half a perfect crystal's. Glassy ones have 0.15 to 0.4 of it, and some lie between.", "The hybrid's gaps of these glasses can miss those of real films by about 2 eV either way. Silica's is 9.9 eV against a measured 8.9 (Afanas'ev and Stesmans, 2000), and MgO's barriers on GaN are 2.3 eV for holes and 0.1 for electrons, against a measured 1.2 and 2.8 (Supardan and colleagues, 2019)."], "quench_ps": 13.8, "partly_crystallised": true, "density_g_cm3": 5.95, "optical_permittivity_zz": 4.443, "gap_ev": {"r2scan": 4.182, "hse06": 5.248, "dielectric_dependent_pbe0": 5.778, "dielectric_dependent_pbe0_with_vibrations": 5.542}, "cations": {"Dy": {"anions_around": 7.167, "median_bond_angstrom": 2.311}, "Zr": {"anions_around": 6.542, "median_bond_angstrom": 2.138}}, "largest_force_left_ev_angstrom": 0.034, "structure_from_learned_potential": {"lattice_angstrom": [[10.433, 0.0, 0.0], [0.0, 10.433, 0.0], [0.0, 0.0, 10.433]], "sites_fractional": [["O", 0.3319, 0.1186, 0.6866], ["Dy", 0.47, 0.2095, 0.5588], ["O", 0.9913, 0.3745, 0.0106], ["O", 0.9556, 0.7461, 0.6029], ["Zr", 0.6875, 0.1602, 0.9068], ["O", 0.1513, 0.791, 0.7494], ["O", 0.0666, 0.7708, 0.3493], ["O", 0.7888, 0.9037, 0.2072], ["Zr", 0.9065, 0.965, 0.0554], ["O", 0.112, 0.5552, 0.2176], ["Zr", 0.274, 0.9521, 0.7606], ["Zr", 0.3943, 0.9278, 0.371], ["O", 0.2943, 0.8962, 0.5747], ["O", 0.3684, 0.6619, 0.1553], ["Zr", 0.1897, 0.7322, 0.1844], ["Zr", 0.6883, 0.717, 0.2172], ["O", 0.5815, 0.2731, 0.2659], ["Dy", 0.1524, 0.1364, 0.5602], ["O", 0.6668, 0.2204, 0.4948], ["O", 0.8485, 0.2243, 0.3462], ["O", 0.7181, 0.6473, 0.6043], ["O", 0.7185, 0.859, 0.7124], ["Dy", 0.1952, 0.0993, 0.1954], ["O", 0.7864, 0.6533, 0.0598], ["O", 0.4122, 0.457, 0.0213], ["Zr", 0.9272, 0.2531, 0.1798], ["Zr", 0.4142, 0.6356, 0.963], ["O", 0.8394, 0.0879, 0.7826], ["O", 0.3002, 0.9178, 0.1685], ["O", 0.9494, 0.4796, 0.4609], ["O", 0.2848, 0.0911, 0.3899], ["Zr", 0.1365, 0.4488, 0.383], ["Zr", 0.1546, 0.7681, 0.5316], ["O", 0.1809, 0.3259, 0.8408], ["Zr", 0.0173, 0.2257, 0.8493], ["O", 0.0495, 0.8109, 0.0632], ["O", 0.0388, 0.9589, 0.5224], ["Zr", 0.0457, 0.6999, 0.8805], ["O", 0.2285, 0.3326, 0.5406], ["O", 0.7437, 0.424, 0.6249], ["O", 0.8193, 0.4161, 0.1805], ["O", 0.7985, 0.1393, 0.0815], ["O", 0.9854, 0.2453, 0.6439], ["Zr", 0.4328, 0.5963, 0.3694], ["O", 0.0596, 0.541, 0.746], ["O", 0.8581, 0.609, 0.8413], ["O", 0.7954, 0.9691, 0.5019], ["O", 0.5668, 0.7638, 0.0505], ["Zr", 0.8094, 0.4603, 0.989], ["O", 0.9114, 0.8546, 0.8749], ["Zr", 0.6535, 0.8141, 0.5229], ["Zr", 0.5598, 0.5443, 0.6594], ["O", 0.3073, 0.2411, 0.1033], ["O", 0.6042, 0.5529, 0.2817], ["O", 0.3795, 0.8672, 0.9016], ["O", 0.546, 0.7902, 0.3373], ["O", 0.3199, 0.4567, 0.312], ["O", 0.51, 0.1302, 0.9872], ["Dy", 0.6799, 0.0899, 0.3283], ["Zr", 0.7169, 0.7631, 0.8892], ["O", 0.5358, 0.9957, 0.4879], ["O", 0.9958, 0.0237, 0.2375], ["Zr", 0.7862, 0.2376, 0.6435], ["Zr", 0.487, 0.9458, 0.0525], ["Dy", 0.1991, 0.4203, 0.0715], ["Zr", 0.9232, 0.8915, 0.3669], ["O", 0.2045, 0.6246, 0.9721], ["Zr", 0.9099, 0.9311, 0.6834], ["O", 0.1039, 0.2926, 0.2601], ["O", 0.5006, 0.434, 0.5125], ["O", 0.5871, 0.6236, 0.8491], ["Zr", 0.2224, 0.4516, 0.6962], ["O", 0.4891, 0.6891, 0.5532], ["Zr", 0.8955, 0.5601, 0.6272], ["O", 0.1976, 0.5796, 0.5314], ["O", 0.2962, 0.7516, 0.3726], ["O", 0.7869, 0.7414, 0.3856], ["O", 0.038, 0.1161, 0.0182], ["Dy", 0.7213, 0.3994, 0.377], ["Zr", 0.4908, 0.2962, 0.1027], ["O", 0.6079, 0.206, 0.7346], ["O", 0.8335, 0.313, 0.8416], ["O", 0.512, 0.0172, 0.2272], ["O", 0.3789, 0.5359, 0.7617], ["O", 0.6894, 0.9524, 0.9644], ["O", 0.6482, 0.3463, 0.9893], ["O", 0.0966, 0.0442, 0.7622]]}, "structure_after_r2scan": {"lattice_angstrom": [[10.699, -0.078, 0.07], [-0.078, 10.5, -0.265], [0.07, -0.265, 10.134]], "sites_fractional": [["O", 0.3286, 0.116, 0.7049], ["Dy", 0.4824, 0.1914, 0.5812], ["O", 0.9879, 0.3826, 0.0122], ["O", 0.948, 0.7483, 0.5942], ["Zr", 0.6903, 0.1604, 0.9137], ["O", 0.1339, 0.8002, 0.7501], ["O", 0.0573, 0.7705, 0.3436], ["O", 0.7944, 0.9049, 0.2019], ["Zr", 0.916, 0.9722, 0.0611], ["O", 0.1317, 0.5561, 0.2201], ["Zr", 0.2688, 0.9497, 0.7694], ["Zr", 0.3935, 0.931, 0.3727], ["O", 0.2834, 0.8955, 0.5779], ["O", 0.3663, 0.6636, 0.1559], ["Zr", 0.1854, 0.736, 0.1786], ["Zr", 0.6777, 0.7159, 0.2197], ["O", 0.5846, 0.2708, 0.2558], ["Dy", 0.1628, 0.1321, 0.571], ["O", 0.6596, 0.2025, 0.4825], ["O", 0.8514, 0.2418, 0.3592], ["O", 0.7093, 0.6171, 0.5723], ["O", 0.7193, 0.8377, 0.7125], ["Dy", 0.1954, 0.1022, 0.1965], ["O", 0.7791, 0.6515, 0.0591], ["O", 0.4055, 0.4584, 0.0054], ["Zr", 0.9274, 0.2699, 0.1874], ["Zr", 0.4133, 0.6391, 0.9585], ["O", 0.8465, 0.0798, 0.8005], ["O", 0.3007, 0.9216, 0.1638], ["O", 0.99, 0.4985, 0.464], ["O", 0.2902, 0.0932, 0.3937], ["Zr", 0.1551, 0.4442, 0.3817], ["Zr", 0.1477, 0.762, 0.5273], ["O", 0.1718, 0.3359, 0.8343], ["Zr", 0.0097, 0.2275, 0.8502], ["O", 0.0528, 0.8204, 0.0631], ["O", 0.0471, 0.9551, 0.5268], ["Zr", 0.0402, 0.6994, 0.882], ["O", 0.2183, 0.3336, 0.539], ["O", 0.7814, 0.3958, 0.6], ["O", 0.8144, 0.4236, 0.1877], ["O", 0.7985, 0.1415, 0.0981], ["O", 0.9869, 0.2231, 0.6431], ["Zr", 0.4156, 0.6112, 0.3512], ["O", 0.0658, 0.5549, 0.7273], ["O", 0.8614, 0.6018, 0.8355], ["O", 0.8091, 0.9885, 0.5243], ["O", 0.5647, 0.7666, 0.0512], ["Zr", 0.8055, 0.4586, 0.9906], ["O", 0.9042, 0.8488, 0.8841], ["Zr", 0.6449, 0.8168, 0.5302], ["Zr", 0.5461, 0.5538, 0.657], ["O", 0.3044, 0.2373, 0.0916], ["O", 0.5934, 0.5545, 0.2837], ["O", 0.3795, 0.8588, 0.8976], ["O", 0.5334, 0.7886, 0.3312], ["O", 0.3408, 0.4431, 0.2897], ["O", 0.5126, 0.1357, 0.9944], ["Dy", 0.6908, 0.0967, 0.298], ["Zr", 0.7148, 0.7638, 0.8969], ["O", 0.5311, 0.9782, 0.5082], ["O", 0.9992, 0.0259, 0.2485], ["Zr", 0.7944, 0.2105, 0.6239], ["Zr", 0.4865, 0.9511, 0.0471], ["Dy", 0.1997, 0.4169, 0.0601], ["Zr", 0.9225, 0.8958, 0.3737], ["O", 0.1983, 0.6299, 0.9728], ["Zr", 0.9237, 0.9305, 0.6913], ["O", 0.1072, 0.2953, 0.2523], ["O", 0.5061, 0.4022, 0.5474], ["O", 0.5907, 0.6174, 0.8488], ["Zr", 0.2214, 0.4606, 0.6943], ["O", 0.4858, 0.6921, 0.5489], ["Zr", 0.8896, 0.5586, 0.6208], ["O", 0.2372, 0.5852, 0.5154], ["O", 0.2847, 0.7653, 0.3655], ["O", 0.7745, 0.7619, 0.3874], ["O", 0.0336, 0.1289, 0.0278], ["Dy", 0.6984, 0.3978, 0.3876], ["Zr", 0.4793, 0.3109, 0.1057], ["O", 0.6247, 0.1834, 0.7322], ["O", 0.8312, 0.3063, 0.8425], ["O", 0.5151, 0.0113, 0.2332], ["O", 0.3702, 0.5584, 0.7629], ["O", 0.6742, 0.9562, 0.9595], ["O", 0.6451, 0.3494, 0.9938], ["O", 0.0956, 0.0443, 0.7744]]}, "run_times": ["r²SCAN and HSE06 on the channel's crystal in our DFT code (4 atoms): 11 s on 16 vCPUs (Intel Xeon).", "melt, quench and vibrations of the glass with PET-MAD, 6 runs (87 atoms): 857 to 2,019 s each on 4 vCPUs (AMD EPYC, Intel Xeon).", "r²SCAN relaxation of the glass in our DFT code, 6 runs (87 atoms): 115 to 360 s each on 16 vCPUs (AMD EPYC, Intel Xeon).", "levels of the glass in our DFT code, once with HSE06 and twice with dielectric-dependent PBE0, 6 runs (87 atoms): 137 to 393 s each on 16 vCPUs (AMD EPYC, Intel Xeon).", "melt and quench of the insulator on the channel with PET-MAD, 10 runs (293 atoms): 800 to 1,770 s each on 16 vCPUs (AMD EPYC, Intel Xeon).", "r²SCAN relaxation of the stack in our DFT code, 10 runs (383 atoms): 361 to 1,675 s each on 16 vCPUs (AMD EPYC, Intel Xeon)."]}